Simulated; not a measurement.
{"material": "Ru(0001) on ScB₂(10−11) (aluminium diboride structure)", "family": "metal films on borides", "design": {"metal": "Ru(0001)", "substrate": "ScB2(10-11)"}, "interface": "Ru(0001) on ScB₂(10−11) (aluminium diboride structure)", "metal_structure": "hcp", "model": "A clean film on a clean face, at 0 K. It is strained to a common cell with at least six of its atoms to a layer, and never to a smaller one or a multiple of that, even where the two lattices match, so it usually meets the face at many different sites. The work of adhesion is the work to part them, or twice the metal's surface energy if that is less. The contact angle follows from it by the Young–Dupré equation.", "method": "r²SCAN+rVV10 with PAW at 450 eV, in the DFT code. The learned potential PET-MAD searched for the face's reconstruction and the film's placing, and DFT relaxed the lowest that it found, with the ceramic's lower half held and the film's outer layers rigid. There is no dipole correction. Each material's crystal and surface energy, and an insulator's band edges, were calculated once beforehand, and aren't among this design's timed runs.", "check_against_measurements": {"summary": "The work of adhesion was compared with published wetting, mostly read at second hand (Samsonov 1973, Passerone 2006 and 2007, and others). Nearly all is of liquid drops, whose works were divided by 0.78, the median ratio of the liquids' measured tensions to the calculated surface energies. On 18 pairs, changes were 1.21 J/m² off, against 1.36 for predicting none. All 18 were calculated to wet fully, though 13 were measured at over 90°, perhaps on oxidised faces. Each value is then twice the metal's surface energy, whatever the substrate. With one disputed pair, Cu on TiB₂, the method is no better than predicting no change. The height is unchecked. Those pairs are all on TiB₂, ZrB₂ and HfB₂, so the other borides are unchecked, as are films of Sb, Bi and compounds.", "properties": {"work of adhesion": {"bar": "missed, with an error in a change of 1.21 J/m² where at most 0.45 was allowed, and 55% of signs right where 80% were needed", "least_change_taken_as_resolved": "1.3 J/m²"}}}, "work_of_adhesion_J_per_m2": 4.24, "work_to_part_J_per_m2": 4.24, "work_to_part_before_sides_relax_J_per_m2": 5.07, "work_to_part_by_PET_MAD_J_per_m2": 3.66, "given_back_as_sides_relax_J_per_m2": {"film": 0.42, "ceramic": 0.4}, "contact_angle_degrees": 72, "metal_surface_energy_J_per_m2": 3.24, "ceramic_surface_energy_mean_of_both_faces_J_per_m2": 2.68, "first_layer_above_highest_ceramic_atom_angstrom": 1.76, "first_layer_to_nearest_ceramic_atom": {"Ru–B": {"least_angstrom": 2.06, "mean_angstrom": 2.37, "film_atoms": 13, "film_atoms_near_the_least": 9, "near_means_within_angstrom": 0.35}, "Ru–Sc": {"least_angstrom": 2.47, "mean_angstrom": 2.75, "film_atoms": 13, "film_atoms_near_the_least": 9, "near_means_within_angstrom": 0.35}}, "in_the_top_angstrom_of_a_cell_of_the_bare_face": "2 B and 1 Sc", "area_angstrom2": 83.7, "film_principal_strains": [0.035, -0.0109], "angle_as_laid_between_film_shortest_in_plane_bond_and_face_shortest_repeat_degrees": 22.0, "k_mesh": [5, 2, 1], "crystals": ["ScB₂ is indexed in P6/mmm, with a = 3.139 Å, c = 3.518 Å, as DFT relaxed it. It started from the Crystallography Open Database's entry 1510831, which PET-MAD relaxed first."], "structure_relaxed_by_PET_MAD": {"cell_angstrom": [[-3.67, -2.96, 0.0], [9.941, -14.802, 0.0], [0.0, 0.0, 26.231]], "elements": ["B", "B", "B", "B", "B", "B", "Sc", "Sc", "Sc", "Sc", "Sc", "Sc", "B", "B", "B", "B", "B", "B", "B", "B", "B", "B", "B", "B", "Sc", "Sc", "Sc", "Sc", "Sc", "Sc", "B", "B", "B", "B", "B", "B", "B", "B", "B", "B", "B", "B", "Sc", "Sc", "Sc", "Sc", "Sc", "Sc", "B", "B", "B", "B", "B", "B", "B", "B", "B", "B", "B", "B", "Sc", "Sc", "Sc", "Sc", "Sc", "Sc", "B", "B", "B", "B", "B", "B", "Ru", "Ru", "Ru", "Ru", "Ru", "Ru", "Ru", "Ru", "Ru", "Ru", "Ru", "Ru", "Ru", "Ru", "Ru", "Ru", "Ru", "Ru", "Ru", "Ru", "Ru", "Ru", "Ru", "Ru", "Ru", "Ru", "Ru", "Ru", "Ru", "Ru", "Ru", "Ru", "Ru", "Ru", "Ru", "Ru", "Ru", "Ru", "Ru", "Ru", "Ru", "Ru", "Ru", "Ru", "Ru", "Ru", "Ru", "Ru", "Ru", "Ru", "Ru", "Ru"], "positions_angstrom": [[4.904, -11.584, 5.5], [3.859, -8.624, 5.5], [2.814, -5.664, 5.5], [1.769, -2.703, 5.5], [-2.946, -2.703, 5.5], [5.95, -14.545, 5.5], [3.644, -13.694, 5.573], [2.599, -10.734, 5.573], [1.554, -7.773, 5.573], [0.509, -4.813, 5.573], [-0.536, -1.853, 5.573], [8.359, -13.694, 5.573], [4.926, -9.912, 5.987], [3.881, -6.952, 5.987], [-0.834, -6.952, 5.987], [-1.879, -3.991, 5.987], [7.017, -15.833, 5.987], [5.972, -12.872, 5.987], [6.042, -9.518, 7.416], [1.327, -9.518, 7.416], [0.282, -6.558, 7.416], [-0.763, -3.598, 7.416], [8.132, -15.439, 7.416], [7.087, -12.479, 7.416], [4.695, -11.659, 7.844], [3.65, -8.699, 7.844], [2.605, -5.739, 7.844], [1.56, -2.778, 7.844], [-3.155, -2.778, 7.844], [5.741, -14.62, 7.844], [7.049, -10.828, 8.146], [2.334, -10.828, 8.146], [1.289, -7.868, 8.146], [0.244, -4.908, 8.146], [-0.801, -1.948, 8.146], [8.094, -13.789, 8.146], [4.397, -13.433, 9.613], [3.352, -10.466, 9.567], [2.317, -7.504, 9.58], [1.288, -4.539, 9.607], [0.241, -1.585, 9.601], [5.446, -16.386, 9.61], [5.702, -9.63, 9.939], [0.994, -9.639, 9.913], [-0.028, -6.666, 9.976], [-1.071, -3.712, 9.956], [7.796, -15.546, 9.988], [6.738, -12.605, 9.982], [4.369, -11.758, 10.311], [3.326, -8.816, 10.276], [2.308, -5.846, 10.326], [1.272, -2.888, 10.34], [-3.453, -2.89, 10.337], [5.405, -14.744, 10.364], [5.413, -11.366, 11.719], [4.337, -8.439, 11.717], [3.404, -5.482, 11.743], [-1.307, -5.474, 11.802], [-2.353, -2.534, 11.745], [6.409, -14.366, 11.875], [4.055, -13.503, 12.142], [3.061, -10.546, 12.04], [2.071, -7.645, 12.087], [1.059, -4.634, 12.107], [-0.068, -1.643, 12.086], [8.825, -13.558, 12.1], [5.338, -9.647, 12.473], [4.372, -6.808, 12.269], [-0.254, -6.783, 12.503], [-1.363, -3.871, 12.461], [7.513, -15.695, 12.576], [6.371, -12.646, 12.449], [2.456, -11.591, 14.382], [3.537, -8.958, 14.206], [0.643, -9.37, 14.287], [4.268, -13.455, 14.664], [5.233, -11.154, 13.979], [6.085, -15.415, 14.316], [3.432, -15.947, 14.422], [7.744, -17.511, 14.032], [5.088, -18.063, 14.387], [9.535, -19.612, 14.361], [6.965, -20.138, 14.427], [11.322, -21.566, 14.399], [8.771, -22.186, 14.412], [2.672, -12.968, 16.52], [3.733, -10.47, 16.401], [0.94, -10.916, 16.412], [4.6, -15.069, 16.545], [5.588, -12.476, 16.519], [6.388, -17.058, 16.42], [7.322, -14.583, 16.498], [8.159, -19.089, 16.476], [9.092, -16.646, 16.436], [9.957, -21.183, 16.509], [7.225, -21.664, 16.466], [1.912, -8.436, 16.395], [9.075, -23.708, 16.476], [2.448, -11.45, 18.603], [3.377, -8.945, 18.603], [0.636, -9.401, 18.603], [4.26, -13.5, 18.603], [5.189, -10.995, 18.603], [6.071, -15.549, 18.603], [3.331, -16.005, 18.603], [7.883, -17.599, 18.603], [5.142, -18.054, 18.603], [9.695, -19.648, 18.603], [6.954, -20.104, 18.603], [11.506, -21.698, 18.603], [8.766, -22.153, 18.603], [2.742, -12.968, 20.731], [3.671, -10.463, 20.731], [0.931, -10.919, 20.731], [4.554, -15.018, 20.731], [5.483, -12.513, 20.731], [6.366, -17.067, 20.731], [7.295, -14.562, 20.731], [8.177, -19.117, 20.731], [9.106, -16.612, 20.731], [9.989, -21.166, 20.731], [7.248, -21.622, 20.731], [1.86, -8.414, 20.731], [9.06, -23.671, 20.731]]}, "structure_relaxed_by_DFT": {"cell_angstrom": [[-3.67, -2.96, 0.0], [9.941, -14.802, 0.0], [0.0, 0.0, 26.231]], "elements": ["B", "B", "B", "B", "B", "B", "Sc", "Sc", "Sc", "Sc", "Sc", "Sc", "B", "B", "B", "B", "B", "B", "B", "B", "B", "B", "B", "B", "Sc", "Sc", "Sc", "Sc", "Sc", "Sc", "B", "B", "B", "B", "B", "B", "B", "B", "B", "B", "B", "B", "Sc", "Sc", "Sc", "Sc", "Sc", "Sc", "B", "B", "B", "B", "B", "B", "B", "B", "B", "B", "B", "B", "Sc", "Sc", "Sc", "Sc", "Sc", "Sc", "B", "B", "B", "B", "B", "B", "Ru", "Ru", "Ru", "Ru", "Ru", "Ru", "Ru", "Ru", "Ru", "Ru", "Ru", "Ru", "Ru", "Ru", "Ru", "Ru", "Ru", "Ru", "Ru", "Ru", "Ru", "Ru", "Ru", "Ru", "Ru", "Ru", "Ru", "Ru", "Ru", "Ru", "Ru", "Ru", "Ru", "Ru", "Ru", "Ru", "Ru", "Ru", "Ru", "Ru", "Ru", "Ru", "Ru", "Ru", "Ru", "Ru", "Ru", "Ru", "Ru", "Ru", "Ru", "Ru"], "positions_angstrom": [[4.904, -11.584, 5.5], [3.859, -8.624, 5.5], [2.814, -5.664, 5.5], [1.769, -2.703, 5.5], [-2.946, -2.703, 5.5], [5.95, -14.545, 5.5], [3.644, -13.694, 5.573], [2.599, -10.734, 5.573], [1.554, -7.773, 5.573], [0.509, -4.813, 5.573], [-0.536, -1.853, 5.573], [8.359, -13.694, 5.573], [4.926, -9.912, 5.987], [3.881, -6.952, 5.987], [-0.834, -6.952, 5.987], [-1.879, -3.991, 5.987], [7.017, -15.833, 5.987], [5.972, -12.872, 5.987], [6.042, -9.518, 7.416], [1.327, -9.518, 7.416], [0.282, -6.558, 7.416], [-0.763, -3.598, 7.416], [8.132, -15.439, 7.416], [7.087, -12.479, 7.416], [4.695, -11.659, 7.844], [3.65, -8.699, 7.844], [2.605, -5.739, 7.844], [1.56, -2.778, 7.844], [-3.155, -2.778, 7.844], [5.741, -14.62, 7.844], [7.049, -10.828, 8.146], [2.334, -10.828, 8.146], [1.289, -7.868, 8.146], [0.244, -4.908, 8.146], [-0.801, -1.948, 8.146], [8.094, -13.789, 8.146], [4.4, -13.425, 9.594], [3.356, -10.465, 9.553], [2.321, -7.5, 9.564], [1.283, -4.537, 9.589], [0.242, -1.581, 9.586], [5.442, -16.388, 9.596], [5.701, -9.629, 9.93], [1.002, -9.642, 9.899], [-0.026, -6.662, 9.957], [-1.076, -3.708, 9.941], [7.792, -15.549, 9.976], [6.74, -12.602, 9.96], [4.371, -11.752, 10.301], [3.328, -8.814, 10.257], [2.314, -5.836, 10.31], [1.271, -2.882, 10.309], [-3.451, -2.886, 10.319], [5.402, -14.741, 10.341], [5.423, -11.358, 11.721], [4.35, -8.425, 11.683], [3.421, -5.455, 11.725], [-1.291, -5.46, 11.784], [-2.342, -2.524, 11.728], [6.433, -14.356, 11.821], [4.048, -13.486, 12.087], [3.072, -10.525, 12.032], [2.104, -7.641, 12.075], [1.088, -4.618, 12.085], [-0.056, -1.642, 12.068], [8.851, -13.533, 12.087], [5.353, -9.633, 12.462], [4.395, -6.784, 12.223], [-0.21, -6.75, 12.447], [-1.362, -3.862, 12.43], [7.532, -15.695, 12.536], [6.378, -12.656, 12.414], [2.535, -11.605, 14.345], [3.621, -8.974, 14.175], [0.723, -9.393, 14.255], [4.391, -13.507, 14.538], [5.29, -11.136, 14.01], [6.141, -15.466, 14.328], [3.46, -15.969, 14.375], [7.796, -17.537, 14.061], [5.12, -18.066, 14.337], [9.604, -19.647, 14.298], [7.063, -20.154, 14.348], [11.393, -21.586, 14.363], [8.854, -22.198, 14.353], [2.8, -13.006, 16.449], [3.784, -10.488, 16.375], [1.012, -10.924, 16.372], [4.634, -15.07, 16.478], [5.598, -12.525, 16.486], [6.441, -17.093, 16.402], [7.39, -14.596, 16.456], [8.228, -19.123, 16.433], [9.172, -16.655, 16.387], [10.032, -21.196, 16.468], [7.28, -21.666, 16.413], [1.974, -8.454, 16.368], [9.135, -23.723, 16.425], [2.509, -11.476, 18.511], [3.438, -8.971, 18.511], [0.698, -9.426, 18.511], [4.321, -13.525, 18.511], [5.25, -11.02, 18.511], [6.132, -15.574, 18.511], [3.392, -16.03, 18.511], [7.944, -17.624, 18.511], [5.203, -18.079, 18.511], [9.756, -19.673, 18.511], [7.015, -20.129, 18.511], [11.567, -21.723, 18.511], [8.827, -22.178, 18.511], [2.803, -12.994, 20.639], [3.732, -10.489, 20.639], [0.992, -10.944, 20.639], [4.615, -15.043, 20.639], [5.544, -12.538, 20.639], [6.427, -17.092, 20.639], [7.356, -14.588, 20.639], [8.238, -19.142, 20.639], [9.167, -16.637, 20.639], [10.05, -21.191, 20.639], [7.309, -21.647, 20.639], [1.921, -8.439, 20.639], [9.121, -23.696, 20.639]]}, "notes_on_the_results": {"warnings": ["The ceramic's top, from which the height is taken, is at its highest B, and 0.30 Å above the bare face's. Of the atoms in its outer 1 Å, 5 of 12 B have risen by 0.18 to 0.30 Å and 1 of 6 Sc has sunk by 0.13 Å. The rest have kept their heights within 0.1 Å."]}, "run_times": ["search of a film's placings with PET-MAD (124 atoms): 88 s on 16 vCPUs (AMD EPYC).", "r²SCAN+rVV10 relaxation of a slab, 5 runs (52 to 124 atoms): 85 to 436 s each on 16 vCPUs (AMD EPYC, Intel Xeon)."]}